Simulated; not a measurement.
{"formula": "MgCd2S3", "space_group": "Imm2", "property": "a calculation that gave no result", "of": {"calculation": "a switching path"}, "method": {"name": "a switching path, for the crystal as relaxed in r²SCAN", "program": "The DFT code for the ground state"}, "notes": ["The remaining notes are on the crystal's structure and ground state.", "The gap in r²SCAN is typically 20 to 30% too narrow, by our tests."], "structure": {"cell": {"a": 4.107, "b": 12.308, "c": 5.796}, "sites": [["Mg", "2a", 0, 0, 0], ["Cd", "4d", 0, 0.3347, 0.0031], ["S", "2b", 0, 0.5, 0.2676], ["S", "4d", 0, 0.162, 0.2444]], "relaxed_in": "r²SCAN", "starting_structure": "a calculated one from the Alexandria database"}, "ground_state": {"method": "r²SCAN", "program": "dft", "energy_above_hull_meV_per_atom": 12, "magnetic_order": "none"}, "notes_on_the_results": {"notes": ["The polarisation would be the change from a reference, a non-polar structure halfway to the reversed crystal, and each one that DFT was given couldn't be relaxed, or changed too far as it relaxed. The search found only far references, which take a large shear, or a shift of over 1.2 Å for some atom or 0.56 Å as a root mean square. A real crystal may well not switch by so long a route. Of four far references that were found, DFT was given only the nearest two."]}, "run_times": {"this_calculation": ["The learned potential PET-OMat, screening of polarisation-switching paths (6 atoms, 4 paths): 12 s on 4 vCPUs (Intel Xeon).", "r²SCAN relaxation, 4 runs (6 atoms): from 7 s (72 k-points, 4 steps) to 16 s (64 k-points, 12 steps) on 4 vCPUs (AMD EPYC), summing to 47 s.", "r²SCAN single point, 2 runs (6 atoms): 7 s (400 k-points) and 9 s (320 k-points) on 4 vCPUs (AMD EPYC).", "Together these used 5.0 vCPU-minutes."]}}